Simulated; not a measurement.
{"formula": "TlHg6Se4Br5", "space_group": "I4/m", "property": "electric field gradients and quadrupole couplings", "method": {"name": "r²SCAN+rVV10", "program": "dft", "known_error": "These runs use's own PAW data, which differ from the ground state's."}, "notes": ["The gradients are for atoms at rest. Vzz is the tensor's principal value of largest size. A coupling is the size of eQVzz/h, for the isotope's tabulated quadrupole moment Q (Stone, IAEA, INDC(NDS)-0833, 2021). A site's number counts its element's sites in the structure's order.", "Spin–orbit coupling is left out, which can move the gradients at and beside Tl and Hg. In our tests it moved some heavy elements' by next to nothing, and Bi's in Bi₂Se₃ by over half.", "The remaining notes are on the crystal's structure and ground state.", "Without spin–orbit coupling, the gap in r²SCAN+rVV10 of a halide of Tl or Pb is typically about 10% too narrow."], "structure": {"cell": {"a": 14.535, "c": 8.727}, "sites": [["Tl", "4d", 0, 0.5, 0.25], ["Hg", "8h", 0.1385, 0.2386, 0], ["Hg", "16i", 0.0396, 0.8229, 0.2667], ["Se", "16i", 0.1319, 0.2068, 0.2843], ["Br", "2a", 0, 0, 0], ["Br", "2b", 0, 0, 0.5], ["Br", "8h", 0.0662, 0.6873, 0], ["Br", "8h", 0.1653, 0.4342, 0]], "relaxed_in": "r²SCAN+rVV10", "starting_structure": "a calculated one from the Materials Project"}, "values": {"sites": {"Tl": {"Vzz_1e21_V_per_m2": -2.51, "asymmetry": 0.0}, "Hg1": {"Vzz_1e21_V_per_m2": -47.9, "asymmetry": 0.55, "Vzz_axis": "along c (towards a neighbouring Se)", "isotope": "201Hg", "quadrupole_coupling_size_MHz": 449, "highest_NQR_line_MHz": 235}, "Hg2": {"Vzz_1e21_V_per_m2": -50.8, "asymmetry": 0.09, "Vzz_axis": "at right angles to c (towards a neighbouring Se)", "isotope": "201Hg", "quadrupole_coupling_size_MHz": 475, "highest_NQR_line_MHz": 238}, "Se": {"Vzz_1e21_V_per_m2": -8.02, "asymmetry": 0.32}, "Br1": {"Vzz_1e21_V_per_m2": -0.33, "asymmetry": 0.0, "isotope": "79Br", "quadrupole_coupling_size_MHz": 2.46, "highest_NQR_line_MHz": 1.23}, "Br2": {"Vzz_1e21_V_per_m2": -1.61, "asymmetry": 0.0, "isotope": "79Br", "quadrupole_coupling_size_MHz": 12.1, "highest_NQR_line_MHz": 6.03}, "Br3": {"Vzz_1e21_V_per_m2": -6.03, "asymmetry": 0.28, "isotope": "79Br", "quadrupole_coupling_size_MHz": 45.0, "highest_NQR_line_MHz": 22.8}, "Br4": {"Vzz_1e21_V_per_m2": 4.8, "asymmetry": 0.51, "isotope": "79Br", "quadrupole_coupling_size_MHz": 35.8, "highest_NQR_line_MHz": 18.7}}}, "ground_state": {"method": "r²SCAN+rVV10", "program": "dft", "energy_above_hull_meV_per_atom": 1, "magnetic_order": "none"}, "notes_on_the_results": {"notes": ["We haven't compared a gradient at Tl, Hg1 and Hg2 with measurement, so the known error doesn't cover it."]}, "run_times": {"this_property": ["r²SCAN+rVV10 single point with electric field gradients (32 atoms, 45 k-points): 2.0 min on 4 vCPUs (Intel Xeon)."]}}